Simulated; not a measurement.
{"formula": "Ni6GeAs", "space_group": "P4/mmm", "property": "Bader charges", "method": {"name": "r²SCAN, with Bader's analysis of the density", "program": "our DFT code", "known_error": "In our tests on over 100 crystals, our DFT code's and VASP's mean charges of an element differed by 0.01 e in the median, and by about 0.3 e at most, in perchlorates, where our DFT code's match a calculation with all the electrons."}, "notes": ["A Bader charge is not an oxidation state: in a salt it's usually smaller, and in an alloy it also counts how the atoms share the space.", "Our own script averages the atoms' charges, and gives any maximum of the density on a bond between two like atoms of a non-metal or metalloid to those atoms.", "Electrons between the atoms, as in an electride, count as an atom's unless the density has a maximum there."], "structure": {"cell": {"a": 5.01, "c": 3.536}, "sites": [["Ni", "2e", 0, 0.5, 0.5], ["Ni", "4j", 0.2489, 0.2489, 0], ["Ge", "1b", 0, 0, 0.5], ["As", "1d", 0.5, 0.5, 0.5]], "relaxed_in": "r²SCAN", "starting_structure": "a calculated one from the Alexandria database"}, "values": {"mean_charges_e": {"Ni": -0.01, "Ge": 0.21, "As": -0.15}, "mean_basin_volumes_Å3": {"Ni": 10.4, "Ge": 12.4, "As": 13.9}}, "ground_state": {"method": "r²SCAN", "program": "our DFT code", "energy_above_hull_meV_per_atom": 34, "magnetic_order": "none"}, "run_times": {"this_property": ["Our DFT code, r²SCAN single point with Bader charges (8 atoms, 980 k-points): 27 s on 4 vCPUs (AMD EPYC)."]}}